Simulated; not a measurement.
{"formula": "RbNpO3", "space_group": "Pm-3m", "property": "relaxed structure and formation energy", "method": {"name": "r²SCAN+U (U = 1 eV on Np)", "program": "dft", "known_error": "On 18 oxides and halides of Np and Pu in our tests, each left out of the fit of its elements' energies, it missed measured formation enthalpies by 0.04 eV per atom on average, but, partly against estimated enthalpies, it put some halides 0.05 to 0.27 too low."}, "notes": ["A learned potential took the relaxation's first steps, and DFT finished it. No distortion of lower symmetry was looked for, except any that an order of spins or orbitals brings, so the crystal may be unstable against one.", "The values with spin–orbit coupling rest on a further run, with no atom moved and the spins started along c. All the others leave it out.", "The hull is built from a list of measured and predicted phases of these elements, in the same method. Most of those were relaxed by a learned potential and then loosely by DFT, which in a few left the potential's cell as it was.", "The energies of the metals with a U, and of O₂, F₂ and Cl₂, each have a shift that is fitted to measured formation enthalpies.", "The formation energy is relative to bcc Rb, Np's fitted energy and O₂'s fitted energy.", "Our list of phases has no other structure of this formula, so none was compared.", "The relaxed crystal is itself among the listed phases, one from the Materials Project.", "The moments on neptunium are the spins alone, without the orbital moment, which opposes the spin and is usually as large or larger. The real moments on neptunium, and their order, may be quite different, or they may vanish.", "Neptunium has no stable isotope, so this crystal is radioactive.", "Its gap is called direct or indirect in the zone of the magnetic cell, which is twice as large as the crystal's primitive cell and folds its bands.", "The formation energy isn't corrected for spin–orbit coupling.", "In our tests on NpO₂ and PuO₂, the gap in r²SCAN+U was 0.9 to 1.4 eV too narrow (against the measured gaps in McCleskey et al., J. Appl. Phys. 113, 013515, 2013).", "With spin–orbit coupling a gap in r²SCAN+U is usually too narrow, so it needn't be nearer the real one than the gap without.", "r²SCAN+U can choose the wrong magnetic order, or give one to a crystal that really has none."], "caution": "Some of these results are doubtful; see the notes after them.", "structure": {"cell": {"a": 4.313}, "sites": [["Rb", "1a", 0, 0, 0], ["Np", "1b", 0.5, 0.5, 0.5], ["O", "3c", 0, 0.5, 0.5]], "relaxed_in": "r²SCAN+U (U = 1 eV on Np)", "before_relaxation": {"source": "a calculated one from the Materials Project", "space_group": "Pm-3m", "cell": {"a": 4.305}, "sites": [["Rb", "1a", 0, 0, 0], ["Np", "1b", 0.5, 0.5, 0.5], ["O", "3c", 0, 0.5, 0.5]]}}, "values": {"formation_energy_eV_per_atom": -2.899, "energy_above_hull_meV_per_atom": 59, "band_gap_eV": 1.3, "gap_is_direct": false, "least_direct_gap_eV": 1.5, "density_g_per_cm3": 7.67, "volume_Å3_per_atom": 16.04, "magnetic_order": "antiferromagnetic", "kind_of_order_is_decided_in_this_method": true, "net_moment_μB_per_formula_unit": 0.0, "band_gap_with_spin_orbit_eV": 0.87, "dimensions_of_bonding": 3, "is_polar": false, "nearest_neighbours_Å": {"Np–O": 2.16, "Rb–O": 3.05}, "neighbours": {"Rb": "12 O at 3.05 Å [RbO₁₂ cuboctahedron]", "Np": "6 O at 2.16 Å [NpO₆ octahedron]", "O": "2 Np at 2.16 Å (180° apart) and 4 Rb at 3.05 Å"}, "shortest_distances_of_other_pairs_Å": {"Rb–Np": 3.74}, "lowest_mixture_of_other_formulas": [{"formula": "Rb2NpO4", "space_group": "I4/mmm", "share_of_atoms": 0.7, "formation_energy_eV_per_atom": -2.655, "structure_is_from": "the Materials Project"}, {"formula": "NpO2", "space_group": "Fm-3m", "share_of_atoms": 0.3, "formation_energy_eV_per_atom": -3.662, "structure_is_from": "the Materials Project"}], "energy_above_that_mixture_meV_per_atom": 59}, "notes_on_the_results": {"notes": ["Through its 6 O, Np shares corners with 6 Np (Np–O–Np 180°). That count leaves out Rb.", "An order of the f orbitals strains the crystal by up to 0.9%, which is averaged out in the structure that is given.", "Occupations of the f shells' natural orbitals, out of 1 for each spin, with U = 1 eV on Np: Np, majority 1.00, 0.99, 0.29 × 2, 0.18, 0.10 × 2 and minority 0.17 × 3, 0.09 × 2, 0.06, 0.00. These 5f orbitals are found without spin–orbit coupling, which would mix them, so the real states are combinations of them.", "The electrons with a U may settle in several states, and this is the lowest that a search found in this cell. The orbitals with a U have less symmetry than the starting structure, and the atoms were free to follow."]}, "run_times": {"relaxation_and_ground_state": ["r²SCAN+U single point, 19 runs: from 4 s (5 atoms, 256 k-points, light settings) to 72 s (10 atoms, 128 k-points, spin-polarised, light settings) on 4 vCPUs (Intel Xeon), summing to 7.8 min.", "r²SCAN+U search for the lowest filling of the orbitals, 3 runs (spin-polarised, light settings): from 6 s (10 atoms, 16 k-points) to 62 s (5 atoms, 32 k-points) on 4 vCPUs (Intel Xeon), summing to 1.7 min.", "r²SCAN+U relaxation, 4 runs (5 atoms, spin-polarised): from 46 s (256 k-points, 4 steps) to 2.9 min (256 k-points, 7 steps) on 4 vCPUs (Intel Xeon), summing to 5.5 min.", "r²SCAN+U relaxation, 2 runs (spin-polarised): 11 s (5 atoms, 500 k-points, 2 steps) and 29 s (10 atoms, 6×6×6 k-mesh, 4 steps) on 16 vCPUs (Intel Xeon).", "r²SCAN+U single point with band energies (10 atoms, 6×6×6 k-mesh, bands at 60 k-points, spin-polarised): 18 s on 16 vCPUs (Intel Xeon).", "r²SCAN+U single point with band energies, 3 runs (10 atoms, spin-polarised): from 31 s (50 k-points, bands at 9 k-points) to 58 s (6×6×6 k-mesh, bands at 7 k-points) on 4 vCPUs (Intel Xeon), summing to 2.3 min.", "r²SCAN+U+SOC single point with band energies (10 atoms, 50 k-points, bands at 9 k-points): 3.2 min on 4 vCPUs (Intel Xeon).", "r²SCAN+U+SOC single point with band energies (10 atoms, 50 k-points, with a search for the band edges over many further k-points): 2.8 min on 16 vCPUs (Intel Xeon).", "Together these used 2.4 vCPU-hours."]}}